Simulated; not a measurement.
{"formula": "Ba8RhPd2", "space_group": "C2/m", "property": "relaxed structure and formation energy", "method": {"name": "r²SCAN+rVV10", "program": "dft", "known_error": "On crystals of molecules or chains in our tests, it missed measured formation enthalpies by 0.07 eV per atom and volumes by 3% on average. Its competing phases and elements may have used any of our builds. Put on one zero, their energies agreed within 0.13 meV per atom in nine of ten, but about one magnetic run in fifty ended in another state."}, "notes": ["A learned potential took the relaxation's first steps, and DFT finished it. No distortion of lower symmetry was looked for, except any that an order of spins or orbitals brings, so the crystal may be unstable against one.", "In our tests the cohesive energies of 22 transition metals missed by 0.4 eV per atom on average, and a compound carries its elements' errors in proportion.", "The states at the Fermi level are averaged over about 0.1 eV.", "A label such as Ba1 counts that element's sites, in the structure's order."], "caution": "Some of these results are doubtful; see the notes after them.", "structure": {"cell": {"a": 14.931, "b": 8.286, "c": 8.395, "beta": 89.41}, "sites": [["Ba", "4i", 0.195, 0, 0.1145], ["Ba", "4i", 0.2824, 0, 0.5935], ["Ba", "8j", 0.0333, 0.2428, 0.7471], ["Rh", "2a", 0, 0, 0], ["Pd", "4i", 0.0927, 0, 0.4563]], "relaxed_in": "r²SCAN+rVV10", "before_relaxation": {"source": "a calculated one from the Alexandria database", "space_group": "C2/m", "cell": {"a": 15.194, "b": 8.353, "c": 8.55, "beta": 90.23}, "sites": [["Ba", "4i", 0.1938, 0, 0.12], ["Ba", "4i", 0.2846, 0, 0.6023], ["Ba", "8j", 0.0363, 0.2405, 0.7446], ["Rh", "2a", 0, 0, 0], ["Pd", "4i", 0.0952, 0, 0.4573]]}}, "values": {"formation_energy_eV_per_atom": -0.255, "cohesive_energy_eV_per_atom": 3.21, "band_gap_eV": 0.0, "states_at_fermi_level_per_eV_per_atom": 0.55, "unenhanced_sommerfeld_coefficient_mJ_per_K2_per_mol_of_atoms": 1.3, "density_g_per_cm3": 4.52, "volume_Å3_per_atom": 47.21, "magnetic_order": "antiferromagnetic", "kind_of_order_is_decided_in_this_method": true, "net_moment_μB_per_formula_unit": 0.0, "dimensions_of_bonding": 1, "is_polar": false, "nearest_neighbours_Å": {"Pd–Pd": 2.86, "Ba–Rh": 2.96, "Ba–Pd": 3.07}, "neighbours": {"Ba1": "1 Rh at 3.08 Å and 1 Pd at 3.24 Å (Rh–Ba–Pd 81°)", "Ba2": "1 Pd at 3.07 Å", "Ba3": "1 Rh at 2.96 Å and 2 Pd at 3.25 and 3.28 Å", "Rh": "6 Ba (4 at 2.96 and 2 at 3.08 Å) [octahedron, angles 86 to 94°]", "Pd": "1 Pd at 2.86 Å and 6 Ba at 3.07 to 3.28 Å"}, "energy_above_hull_meV_per_atom": null}, "notes_on_the_results": {"notes": ["The energy above the hull has no value, since the competing phases weren't searched for spins that no one atom holds, which could lower them too. Nor were the elements, so the formation energy may be too low. The crystal's state without spin lies at least 64 meV per atom above the hull, by our list of measured and predicted phases in the same method, and perhaps much more.", "The strongest bonds, judged by their lengths, form chains, and the shortest contact between those is Ba–Ba at 4.26 Å.", "The formation energy is relative to bcc Ba, fcc Rh and fcc Pd (ferromagnetic in r²SCAN+rVV10, unlike the real metal; the moments lower that metal by about 10 meV per Pd atom).", "The spin density's absolute value adds up to 3.54 μB per formula unit, and the moments within atomic spheres, without their signs, to 0.24. Before it's relaxed, this state lies 11.2 meV per atom below the one without spin. DFT often gives a metal weak moments that the real one lacks, so this one's may not be real.", "The Ba–Ba contact of 4.26 Å isn't counted as a bond, but is at most 5% longer than the bonds in Ba metal, so the crystal's bonding may well be three-dimensional after all.", "In a separate calculation of its elastic constants, without spin, a strained cell relaxed to 24 meV per atom below this state, so the crystal would distort."]}, "run_times": {"relaxation_and_ground_state": ["The learned potential PET-MAD, first guess at the structure, which DFT may not use (11 atoms): 9 s on 4 vCPUs (AMD EPYC).", "r²SCAN+rVV10 single point (11 atoms, 18 k-points, spin-polarised): 42 s on 4 vCPUs (AMD EPYC).", "r²SCAN+rVV10 single point, 9 runs (light settings): from 7 s (11 atoms, 72 k-points) to 71 s (22 atoms, 36 k-points, spin-polarised) on 16 vCPUs (AMD EPYC), summing to 5.2 min.", "r²SCAN+rVV10 relaxation, 2 runs (11 atoms): 18 s (180 k-points, 2 steps) and 29 s (90 k-points, 6 steps) on 16 vCPUs (AMD EPYC).", "r²SCAN+rVV10 single point, 3 runs (22 atoms, spin-polarised): from 6.1 min (96 k-points) to 9.1 min (108 k-points) on 16 vCPUs (Intel Xeon), summing to 23 min.", "r²SCAN+rVV10 single point, 19 runs: from 19 s (11 atoms, 48 k-points, light settings) to 9.0 min (22 atoms, 24 k-points, spin-polarised, light settings) on 4 vCPUs (Intel Xeon), summing to 84 min.", "r²SCAN+rVV10 relaxation, 2 runs (22 atoms, spin-polarised): 3.9 min (45 k-points, 6 steps) and 4.5 min (108 k-points, 2 steps) on 16 vCPUs (Intel Xeon).", "r²SCAN+rVV10 single point with band energies (22 atoms, 108 k-points, bands at 89 k-points, spin-polarised): 4.5 min on 16 vCPUs (Intel Xeon).", "Together these used 17 vCPU-hours."]}}